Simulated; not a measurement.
{"formula": "Y3Ni5Si", "space_group": "Imma", "property": "optical response and colour of a metal", "method": {"name": "r²SCAN", "program": "dft", "known_error": "In our tests on 21 metals, its reflectance near 633 nm missed the measured one by 4 percentage points in the median, but by 19 to 28 in copper, TiN and AuAl₂, and in an earlier test by 38 in VN."}, "notes": ["The spectrum is that of independent particles, without local fields or spin–orbit coupling. The free electrons' damping isn't calculated, but taken as 0.1 eV. The transitions between bands are smeared by 0.1 eV, and their lifetimes, which would smooth peaks and dips, are left out.", "A reflectance is a flat surface's at normal incidence, and the colour is that of its mirror reflection in daylight. They and ε are means over polarisations. The film is free-standing and has that mean ε, and the sunlight is AM1.5G. The sphere is far smaller than the wavelength, and a value for a range is a mean over photon energy.", "The lowest plasmon is taken as the first energy at which ε₁ rises through zero with an ε₂ under 2, or under 5 if that zero is sharp. The strongest peak of energy loss can lie far higher. Over 8 eV ε₁ often grazes zero, so the plasmon can be many eV wide, and another zero could have counted. Its energy hasn't been tested against measurement."], "values": {"unscreened_plasma_energy_of_free_electrons_eV": 2.79, "least_unscreened_plasma_energy_over_polarisations_eV": 2.31, "polarisation_of_plasmon_and_onset": "along a", "lowest_plasmon_eV": 14.68, "interband_onset_eV": null, "reflectance_percent": {"450 nm": 48, "550 nm": 52, "633 nm": 56, "650 nm": 56}, "permittivity_at_633_nm": {"ε1": -3.7, "ε2": 17}, "interband_ε2": {"0.5 eV": 76, "0.75 eV": 54, "1 eV": 36, "1.25 eV": 27, "1.5 eV": 25, "2 eV": 17, "3 eV": 12, "5 eV": 6.8}, "plasmonic_quality_−ε1/ε2_at_633_nm": 0.21, "colour_CIELAB": {"L*": 77, "a*": 2, "b*": 4, "C*": 4}, "sunlight_absorbed_by_an_opaque_piece_percent": 42, "daylight_through_a_10_nm_film_percent": 29, "width_of_hyperbolic_range_eV": 0.0, "absorption_of_a_small_sphere_in_water_um2_per_um3": {"400 to 700 nm": 18, "700 to 1350 nm": 5.5}, "mean_interband_ε2_from_800_to_2500_nm": 42}, "structure": {"cell": {"a": 6.958, "b": 11.969, "c": 7.036}, "sites": [["Y", "4e", 0, 0.25, 0.6293], ["Y", "8h", 0, 0.0469, 0.2729], ["Ni", "4c", 0.25, 0.25, 0.25], ["Ni", "16j", 0.1987, 0.1082, 0.9363], ["Si", "4e", 0, 0.25, 0.0379]], "relaxed_in": "r²SCAN", "starting_structure": "a guess, made by putting other elements into a known structure and scaling its cell"}, "ground_state": {"method": "r²SCAN", "program": "dft", "energy_above_hull_meV_per_atom": 49, "magnetic_order": "none"}, "notes_on_the_results": {"notes": ["The free electrons' plasma energy is 2.79 eV (3.5 along a, 2.4 along b and 2.3 along c). The plasmon is given for light polarised along a, where the crystal conducts best. With the transitions between bands, the lowest plasmon lies at 14.68 eV, where that polarisation's ε₁ rises through zero and ε₂, with the free electrons' part, is 0.83.", "For light polarised along a, the ε₂ of the transitions between bands is already over 1 at 0.3 eV, the lowest energy that is looked at, so no onset is given. A clear window, in which it stays under 1 just above the plasmon, is looked for only where the plasmon lies under 5 eV.", "At 633 nm, depending on the polarisation, it reflects 58% along a, 58% along b and 51% along c, a contrast of 8 points by the unrounded values.", "The absorption of a small sphere of it in water has no strong, clear peak between 0.5 and 5 eV, but rises to 70 μm² per μm³ by 5 eV. The sphere's plasmon needs ε₁ near −3.5 and a small ε₂.", "From 2.38 eV to 3.15 eV, ε₁ is negative for one polarisation and positive for another, and that is the widest of several such stretches. But to count as hyperbolic it has to be larger in size than ε₂ in both, and no such range is 0.05 eV wide. Within that stretch it comes nearest at 2.52 eV, where ε is −2.6 + 13i along a, −0.80 + 15i along b and 0.98 + 12i along c."]}, "run_times": {"this_property": ["r²SCAN single point with independent-particle optics (18 atoms, 200 k-points, 100-point k-mesh for the optics, 297 bands, k·p interpolation between the k-points): 59 s on 16 vCPUs (AMD EPYC)."]}}